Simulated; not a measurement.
{"material": "amorphous Al₀.₆Y₀.₄O₁.₅ on 4H-SiC", "family": "amorphous insulators on GaN and silicon carbide", "design": {"channel": "4H-SiC", "host": "Al", "guest": "Y", "share": 0.4, "nitrogen": 0}, "what": "one periodic stack of amorphous Al₀.₆Y₀.₄O₁.₅ and 4H-SiC(0001), with two interfaces", "formula": "Al25Y17C120H24O75Si120", "method": "Quenched from the melt with the learned potential PET-MAD, and partly relaxed in r²SCAN with the channel's inner planes held. The barriers use this stack's line-up, HSE06 edges for the channel, and dielectric-dependent PBE0 edges for the vibrating glass. The channel is two mirrored halves, whose backs are capped with hydrogen and face each other across a gap.", "check_against_measurements": {"summary": "Barriers for holes were compared with 18 photoemission values from three groups, mostly of simple oxides on GaN. A change of insulator within one group's values was 0.63 eV off, against 1.03 eV for predicting no change, but among the metal oxides alone it was hardly better than predicting no change. Barriers for electrons failed the same check (1.6 eV off, no better than no change), and oxynitrides, the interface's own dipole and the other properties are unchecked.", "properties": {"barrier for holes": {"bar": "missed, with an error in a change of 0.63 eV, where 0.5 was allowed and predicting no change gives 1.03", "least_change_taken_as_resolved": "0.65 eV"}}, "failed": {"barrier for electrons": "an error in a change of 1.63 eV, against a bar of 0.50 and 1.60 for predicting no change"}}, "known_limit": "Against 12 measured cases on GaN and SiC, ten of this method's conduction edges were within about 0.8 eV, as often high as low. MgO's was about 3 eV too low, and that of an oxide of Al and Ti 1.5 eV too high. So a change in the barrier for electrons between insulators was no better than predicting none.", "caveats": ["By our own rule, a cell is partly crystallised if its cations' strongest Bragg peak is over half a perfect crystal's. Glassy ones have 0.15 to 0.4 of it, and some lie between.", "The hybrid's gaps of these glasses can miss those of real films by about 2 eV either way. Silica's is 9.9 eV against a measured 8.9 (Afanas'ev and Stesmans, 2000), and MgO's barriers on GaN are 2.3 eV for holes and 0.1 for electrons, against a measured 1.2 and 2.8 (Supardan and colleagues, 2019)."], "against_photoemission": "This very pair wasn't compared. In the check's Al₂O₃ on 4H-SiC, the insulator's conduction edge over the channel's valence edge is 0.82 eV below one group's measured value, and the barrier for holes is 0.71 eV above one group's measured value. This design may miss by another amount.", "quench_ps": 13.8, "partly_crystallised": false, "strongest_bragg_peak_of_the_cations": 0.25, "barriers_ev": {"electrons": 0.989, "holes": 2.509}, "r2scan_gap_at_one_k_point_ev": 2.956, "largest_force_left_ev_angstrom": 0.072, "structure_from_learned_potential": {"lattice_angstrom": [[9.228, 5.328, 0.0], [-9.228, 5.328, 0.0], [0.0, 0.0, 45.355]], "sites_fractional": [["Si", 0.9979, 0.5017, 0.6024], ["Si", 0.162, 0.833, 0.6039], ["Si", 0.0017, 0.0034, 0.6048], ["Si", 0.1652, 0.3427, 0.6036], ["Si", 0.3327, 0.6716, 0.6028], ["Si", 0.3322, 0.1702, 0.605], ["Si", 0.4974, 0.5047, 0.6046], ["Si", 0.6691, 0.841, 0.606], ["Si", 0.4975, 0.0035, 0.6056], ["Si", 0.6617, 0.3345, 0.6049], ["Si", 0.8351, 0.6703, 0.6031], ["Si", 0.8348, 0.1768, 0.6068], ["C", 0.1646, 0.6687, 0.5895], ["C", 0.3304, 0.0019, 0.5912], ["C", 0.1672, 0.1731, 0.5914], ["C", 0.3337, 0.505, 0.5897], ["C", 0.5014, 0.8387, 0.5913], ["C", 0.498, 0.337, 0.5909], ["C", 0.6665, 0.6714, 0.5915], ["C", 0.8349, 0.0072, 0.5922], ["C", 0.6651, 0.1696, 0.5915], ["C", 0.8298, 0.4997, 0.5904], ["C", 0.9994, 0.8368, 0.5895], ["C", 0.9983, 0.3367, 0.5897], ["Si", 0.1662, 0.667, 0.5482], ["Si", 0.3328, 0.0003, 0.5491], ["Si", 0.1668, 0.1677, 0.5491], ["Si", 0.3335, 0.5006, 0.5484], ["Si", 0.5007, 0.8347, 0.5491], ["Si", 0.4996, 0.3338, 0.5489], ["Si", 0.6665, 0.6678, 0.5491], ["Si", 0.8334, 0.0014, 0.5496], ["Si", 0.6665, 0.167, 0.5493], ["Si", 0.8323, 0.4993, 0.5485], ["Si", 0.9999, 0.8341, 0.5484], ["Si", 0.9993, 0.3333, 0.5484], ["C", 0.1667, 0.5, 0.5349], ["C", 0.3333, 0.8333, 0.5349], ["C", 0.1667, 1.0, 0.5349], ["C", 0.3333, 0.3333, 0.5349], ["C", 0.5, 0.6667, 0.5349], ["C", 0.5, 0.1667, 0.5349], ["C", 0.6667, 0.5, 0.5349], ["C", 0.8333, 0.8333, 0.5349], ["C", 0.6667, 1.0, 0.5349], ["C", 0.8333, 0.3333, 0.5349], ["C", 0.0, 0.6667, 0.5349], ["C", 0.0, 0.1667, 0.5349], ["Si", 0.1667, 0.5, 0.4932], ["Si", 0.3333, 0.8333, 0.4932], ["Si", 0.1667, 1.0, 0.4932], ["Si", 0.3333, 0.3333, 0.4932], ["Si", 0.5, 0.6667, 0.4932], ["Si", 0.5, 0.1667, 0.4932], ["Si", 0.6667, 0.5, 0.4932], ["Si", 0.8333, 0.8333, 0.4932], ["Si", 0.6667, 1.0, 0.4932], ["Si", 0.8333, 0.3333, 0.4932], ["Si", 0.0, 0.6667, 0.4932], ["Si", 0.0, 0.1667, 0.4932], ["C", 0.1667, 0.6667, 0.4793], ["C", 0.3333, 0.0, 0.4793], ["C", 0.1667, 0.1667, 0.4793], ["C", 0.3333, 0.5, 0.4793], ["C", 0.5, 0.8333, 0.4793], ["C", 0.5, 0.3333, 0.4793], ["C", 0.6667, 0.6667, 0.4793], ["C", 0.8333, 0.0, 0.4793], ["C", 0.6667, 0.1667, 0.4793], ["C", 0.8333, 0.5, 0.4793], ["C", 0.0, 0.8333, 0.4793], ["C", 0.0, 0.3333, 0.4793], ["Si", 0.1667, 0.6667, 0.4377], ["Si", 0.3333, 0.0, 0.4377], ["Si", 0.1667, 0.1667, 0.4377], ["Si", 0.3333, 0.5, 0.4377], ["Si", 0.5, 0.8333, 0.4377], ["Si", 0.5, 0.3333, 0.4377], ["Si", 0.6667, 0.6667, 0.4377], ["Si", 0.8333, 0.0, 0.4377], ["Si", 0.6667, 0.1667, 0.4377], ["Si", 0.8333, 0.5, 0.4377], ["Si", 0.0, 0.8333, 0.4377], ["Si", 0.0, 0.3333, 0.4377], ["C", 1.0, 0.5, 0.4239], ["C", 0.1667, 0.8333, 0.4239], ["C", 0.0, 0.0, 0.4239], ["C", 0.1667, 0.3333, 0.4239], ["C", 0.3333, 0.6667, 0.4239], ["C", 0.3333, 0.1667, 0.4239], ["C", 0.5, 0.5, 0.4239], ["C", 0.6667, 0.8333, 0.4239], ["C", 0.5, 1.0, 0.4239], ["C", 0.6667, 0.3333, 0.4239], ["C", 0.8333, 0.6667, 0.4239], ["C", 0.8333, 0.1667, 0.4239], ["Si", 1.0, 0.5, 0.3822], ["Si", 0.1667, 0.8333, 0.3822], ["Si", 0.0, 0.0, 0.3822], ["Si", 0.1667, 0.3333, 0.3822], ["Si", 0.3333, 0.6667, 0.3822], ["Si", 0.3333, 0.1667, 0.3822], ["Si", 0.5, 0.5, 0.3822], ["Si", 0.6667, 0.8333, 0.3822], ["Si", 0.5, 1.0, 0.3822], ["Si", 0.6667, 0.3333, 0.3822], ["Si", 0.8333, 0.6667, 0.3822], ["Si", 0.8333, 0.1667, 0.3822], ["C", 0.1667, 0.6667, 0.3683], ["C", 0.3333, 0.0, 0.3683], ["C", 0.1667, 0.1667, 0.3683], ["C", 0.3333, 0.5, 0.3683], ["C", 0.5, 0.8333, 0.3683], ["C", 0.5, 0.3333, 0.3683], ["C", 0.6667, 0.6667, 0.3683], ["C", 0.8333, 0.0, 0.3683], ["C", 0.6667, 0.1667, 0.3683], ["C", 0.8333, 0.5, 0.3683], ["C", 0.0, 0.8333, 0.3683], ["C", 0.0, 0.3333, 0.3683], ["H", 0.1667, 0.6667, 0.3447], ["H", 0.3333, 0.0, 0.3447], ["H", 0.1667, 0.1667, 0.3447], ["H", 0.3333, 0.5, 0.3447], ["H", 0.5, 0.8333, 0.3447], ["H", 0.5, 0.3333, 0.3447], ["H", 0.6667, 0.6667, 0.3447], ["H", 0.8333, 0.0, 0.3447], ["H", 0.6667, 0.1667, 0.3447], ["H", 0.8333, 0.5, 0.3447], ["H", 0.0, 0.8333, 0.3447], ["H", 0.0, 0.3333, 0.3447], ["Si", 0.003, 0.5061, 0.998], ["Si", 0.1643, 0.8339, 0.9973], ["Si", 0.0109, 0.014, 0.9976], ["Si", 0.1718, 0.342, 0.9994], ["Si", 0.3331, 0.6672, 0.9986], ["Si", 0.3423, 0.174, 0.0022], ["Si", 0.5073, 0.5023, 0.9995], ["Si", 0.6734, 0.8338, 0.9994], ["Si", 0.5025, 1.0, 0.0017], ["Si", 0.6697, 0.3352, 0.0022], ["Si", 0.8343, 0.6666, 0.0016], ["Si", 0.8337, 0.1714, 0.0], ["C", 0.1688, 0.6706, 0.0129], ["C", 0.3329, 0.9999, 0.0129], ["C", 0.1728, 0.1743, 0.0138], ["C", 0.339, 0.5043, 0.0129], ["C", 0.5033, 0.8321, 0.0131], ["C", 0.5058, 0.3386, 0.0155], ["C", 0.6693, 0.6683, 0.0144], ["C", 0.8391, 0.0049, 0.0121], ["C", 0.6684, 0.1679, 0.0153], ["C", 0.8377, 0.502, 0.0144], ["C", 0.0021, 0.8402, 0.0122], ["C", 0.003, 0.3384, 0.0125], ["Si", 0.167, 0.6675, 0.0548], ["Si", 0.3325, 0.9991, 0.0552], ["Si", 0.1671, 0.1678, 0.0555], ["Si", 0.3344, 0.5008, 0.0551], ["Si", 0.5003, 0.8324, 0.0552], ["Si", 0.5009, 0.3346, 0.0564], ["Si", 0.6666, 0.6668, 0.0558], ["Si", 0.8346, 0.0007, 0.0549], ["Si", 0.6671, 0.1668, 0.0562], ["Si", 0.8346, 0.5003, 0.0558], ["Si", 0.0007, 0.8353, 0.0548], ["Si", 0.0006, 0.3347, 0.0549], ["C", 0.1667, 0.5, 0.0693], ["C", 0.3333, 0.8333, 0.0693], ["C", 0.1667, 1.0, 0.0693], ["C", 0.3333, 0.3333, 0.0693], ["C", 0.5, 0.6667, 0.0693], ["C", 0.5, 0.1667, 0.0693], ["C", 0.6667, 0.5, 0.0693], ["C", 0.8333, 0.8333, 0.0693], ["C", 0.6667, 1.0, 0.0693], ["C", 0.8333, 0.3333, 0.0693], ["C", 0.0, 0.6667, 0.0693], ["C", 0.0, 0.1667, 0.0693], ["Si", 0.1667, 0.5, 0.111], ["Si", 0.3333, 0.8333, 0.111], ["Si", 0.1667, 1.0, 0.111], ["Si", 0.3333, 0.3333, 0.111], ["Si", 0.5, 0.6667, 0.111], ["Si", 0.5, 0.1667, 0.111], ["Si", 0.6667, 0.5, 0.111], ["Si", 0.8333, 0.8333, 0.111], ["Si", 0.6667, 1.0, 0.111], ["Si", 0.8333, 0.3333, 0.111], ["Si", 0.0, 0.6667, 0.111], ["Si", 0.0, 0.1667, 0.111], ["C", 0.1667, 0.6667, 0.1249], ["C", 0.3333, 0.0, 0.1249], ["C", 0.1667, 0.1667, 0.1249], ["C", 0.3333, 0.5, 0.1249], ["C", 0.5, 0.8333, 0.1249], ["C", 0.5, 0.3333, 0.1249], ["C", 0.6667, 0.6667, 0.1249], ["C", 0.8333, 0.0, 0.1249], ["C", 0.6667, 0.1667, 0.1249], ["C", 0.8333, 0.5, 0.1249], ["C", 0.0, 0.8333, 0.1249], ["C", 0.0, 0.3333, 0.1249], ["Si", 0.1667, 0.6667, 0.1666], ["Si", 0.3333, 0.0, 0.1666], ["Si", 0.1667, 0.1667, 0.1666], ["Si", 0.3333, 0.5, 0.1666], ["Si", 0.5, 0.8333, 0.1666], ["Si", 0.5, 0.3333, 0.1666], ["Si", 0.6667, 0.6667, 0.1666], ["Si", 0.8333, 0.0, 0.1666], ["Si", 0.6667, 0.1667, 0.1666], ["Si", 0.8333, 0.5, 0.1666], ["Si", 0.0, 0.8333, 0.1666], ["Si", 0.0, 0.3333, 0.1666], ["C", 1.0, 0.5, 0.1803], ["C", 0.1667, 0.8333, 0.1803], ["C", 0.0, 0.0, 0.1803], ["C", 0.1667, 0.3333, 0.1803], ["C", 0.3333, 0.6667, 0.1803], ["C", 0.3333, 0.1667, 0.1803], ["C", 0.5, 0.5, 0.1803], ["C", 0.6667, 0.8333, 0.1803], ["C", 0.5, 1.0, 0.1803], ["C", 0.6667, 0.3333, 0.1803], ["C", 0.8333, 0.6667, 0.1803], ["C", 0.8333, 0.1667, 0.1803], ["Si", 1.0, 0.5, 0.2221], ["Si", 0.1667, 0.8333, 0.2221], ["Si", 0.0, 0.0, 0.2221], ["Si", 0.1667, 0.3333, 0.2221], ["Si", 0.3333, 0.6667, 0.2221], ["Si", 0.3333, 0.1667, 0.2221], ["Si", 0.5, 0.5, 0.2221], ["Si", 0.6667, 0.8333, 0.2221], ["Si", 0.5, 1.0, 0.2221], ["Si", 0.6667, 0.3333, 0.2221], ["Si", 0.8333, 0.6667, 0.2221], ["Si", 0.8333, 0.1667, 0.2221], ["C", 0.1667, 0.6667, 0.236], ["C", 0.3333, 0.0, 0.236], ["C", 0.1667, 0.1667, 0.236], ["C", 0.3333, 0.5, 0.236], ["C", 0.5, 0.8333, 0.236], ["C", 0.5, 0.3333, 0.236], ["C", 0.6667, 0.6667, 0.236], ["C", 0.8333, 0.0, 0.236], ["C", 0.6667, 0.1667, 0.236], ["C", 0.8333, 0.5, 0.236], ["C", 0.0, 0.8333, 0.236], ["C", 0.0, 0.3333, 0.236], ["H", 0.1667, 0.6667, 0.2596], ["H", 0.3333, 0.0, 0.2596], ["H", 0.1667, 0.1667, 0.2596], ["H", 0.3333, 0.5, 0.2596], ["H", 0.5, 0.8333, 0.2596], ["H", 0.5, 0.3333, 0.2596], ["H", 0.6667, 0.6667, 0.2596], ["H", 0.8333, 0.0, 0.2596], ["H", 0.6667, 0.1667, 0.2596], ["H", 0.8333, 0.5, 0.2596], ["H", 0.0, 0.8333, 0.2596], ["H", 0.0, 0.3333, 0.2596], ["Y", 0.6745, 0.8308, 0.7494], ["O", 0.6488, 0.3285, 0.642], ["O", 0.888, 0.8055, 0.9239], ["Al", 0.2937, 0.2339, 0.7808], ["O", 0.5776, 0.0301, 0.8621], ["Y", 0.7555, 0.9891, 0.8315], ["O", 0.9635, 0.9959, 0.8203], ["O", 0.0683, 0.8901, 0.8668], ["Al", 0.9397, 0.3375, 0.8767], ["O", 0.3249, 0.395, 0.7969], ["O", 0.668, 0.0527, 0.917], ["O", 0.76, 0.6605, 0.8718], ["Al", 0.3674, 0.2911, 0.879], ["O", 0.3479, 0.7524, 0.8983], ["Al", 0.17, 0.5303, 0.6591], ["O", 0.006, 0.5209, 0.9619], ["Al", 0.824, 0.3611, 0.8252], ["O", 0.5901, 0.7001, 0.913], ["Al", 0.5977, 0.1646, 0.8891], ["O", 0.8508, 0.5049, 0.6843], ["Y", 0.9245, 0.683, 0.7277], ["O", 0.9782, 0.6201, 0.907], ["O", 0.6762, 0.9395, 0.7887], ["O", 0.6733, 0.8469, 0.6424], ["O", 0.1439, 0.8152, 0.6399], ["O", 0.3242, 0.6609, 0.9622], ["O", 0.8792, 0.8286, 0.7524], ["Al", 0.1331, 0.5306, 0.7148], ["O", 0.8694, 0.5052, 0.85], ["O", 0.4904, 0.5036, 0.6411], ["O", 0.2838, 0.0981, 0.8035], ["O", 0.1378, 0.6507, 0.6849], ["O", 0.7069, 0.5077, 0.7432], ["Y", 0.8777, 0.0673, 0.9259], ["Al", 0.9002, 0.8249, 0.8859], ["Al", 0.075, 0.5895, 0.783], ["O", 0.0661, 0.73, 0.8018], ["O", 0.3227, 0.6687, 0.6387], ["O", 0.5313, 0.4997, 0.9632], ["Al", 0.2187, 0.2169, 0.9482], ["O", 0.5262, 0.8762, 0.7119], ["Y", 0.1884, 0.983, 0.6751], ["O", 0.4364, 0.2776, 0.7538], ["O", 0.0009, 0.3655, 0.6951], ["O", 0.2836, 0.5271, 0.6887], ["Al", 0.8535, 0.3356, 0.6709], ["Al", 0.7952, 0.5096, 0.8882], ["O", 0.3362, 0.2862, 0.9173], ["Al", 0.6441, 0.0616, 0.7143], ["Y", 0.4873, 0.7339, 0.6764], ["Y", 0.8593, 0.934, 0.6768], ["O", 0.773, 0.3255, 0.8901], ["O", 0.6849, 0.1949, 0.687], ["Al", 0.5253, 0.4628, 0.7374], ["Al", 0.4464, 0.8371, 0.8658], ["O", 0.847, 0.6626, 0.6388], ["O", 0.8828, 0.2456, 0.842], ["Al", 0.3928, 0.1027, 0.7327], ["Y", 0.144, 0.5265, 0.9256], ["O", 0.4082, 0.1192, 0.6934], ["Al", 0.5339, 0.1636, 0.6636], ["Y", 0.6946, 0.3235, 0.7659], ["O", 0.1383, 0.8211, 0.9613], ["Y", 0.0341, 0.2088, 0.7287], ["Y", 0.2982, 0.3314, 0.672], ["Al", 0.9778, 0.711, 0.9409], ["O", 0.4826, 0.5894, 0.7537], ["O", 0.0659, 0.603, 0.744], ["Y", 0.0948, 0.7047, 0.8509], ["O", 0.2224, 0.5711, 0.7972], ["O", 0.9008, 0.9919, 0.8788], ["O", 0.9075, 0.4251, 0.7902], ["O", 0.6562, 0.3176, 0.9663], ["O", 0.0424, 0.06, 0.9608], ["O", 0.0019, 0.29, 0.9091], ["Al", 0.3079, 0.5122, 0.7712], ["O", 0.2186, 0.9656, 0.7399], ["O", 0.1818, 0.4377, 0.7425], ["O", 0.5677, 0.122, 0.7422], ["O", 0.8242, 0.6497, 0.9656], ["O", 0.3238, 0.8408, 0.8408], ["O", 0.4696, 0.2093, 0.8681], ["O", 0.3379, 0.1726, 0.6418], ["O", 0.0127, 0.9988, 0.6405], ["O", 0.6448, 0.258, 0.8112], ["O", 0.4914, 0.0111, 0.6417], ["O", 0.6816, 0.8197, 0.9631], ["Y", 0.0664, 0.932, 0.7823], ["O", 0.4838, 0.4195, 0.7005], ["Al", 0.6875, 0.6561, 0.9397], ["Al", 0.9966, 0.6623, 0.6625], ["O", 0.8142, 0.1715, 0.964], ["O", 0.5638, 0.7722, 0.8545], ["O", 0.8459, 0.206, 0.6423], ["O", 0.4343, 0.4739, 0.8667], ["O", 0.0031, 0.5062, 0.6397], ["Al", 0.649, 0.1596, 0.9471], ["Al", 0.5841, 0.6439, 0.8763], ["Al", 0.5237, 0.3376, 0.9397], ["O", 0.9771, 0.8, 0.6864], ["O", 0.6637, 0.4898, 0.9174], ["O", 0.5136, 0.001, 0.9659], ["O", 0.1237, 0.1542, 0.7647], ["O", 0.1812, 0.3486, 0.9627], ["O", 0.1994, 0.2208, 0.8589], ["Al", 0.0565, 0.044, 0.8534], ["O", 0.8045, 0.0479, 0.7195], ["O", 0.5316, 0.1874, 0.9229], ["Y", 0.6717, 0.5398, 0.6718], ["O", 0.1124, 0.1329, 0.6928], ["Y", 0.4998, 0.8255, 0.9344], ["Y", 0.2471, 0.4416, 0.8388], ["Y", 0.44, 0.0775, 0.8289], ["O", 0.1668, 0.3722, 0.6394], ["O", 0.6824, 0.7284, 0.6956], ["O", 0.1138, 0.4976, 0.8687], ["O", 0.3557, 0.2002, 0.9663]]}, "structure_after_r2scan": {"lattice_angstrom": [[9.228, 5.328, 0.0], [-9.228, 5.328, 0.0], [0.0, 0.0, 45.355]], "sites_fractional": [["Si", 0.998, 0.4987, 0.602], ["Si", 0.1604, 0.8281, 0.604], ["Si", 0.9999, 0.9989, 0.6051], ["Si", 0.1636, 0.3389, 0.6034], ["Si", 0.3324, 0.6687, 0.6025], ["Si", 0.3293, 0.1653, 0.6054], ["Si", 0.4958, 0.5007, 0.6049], ["Si", 0.6683, 0.8368, 0.6061], ["Si", 0.496, 0.9984, 0.6052], ["Si", 0.6587, 0.3277, 0.6051], ["Si", 0.8327, 0.6653, 0.6036], ["Si", 0.8339, 0.1735, 0.6065], ["C", 0.1646, 0.666, 0.5892], ["C", 0.3288, 0.9981, 0.5913], ["C", 0.1651, 0.1692, 0.5916], ["C", 0.3328, 0.5017, 0.5897], ["C", 0.5009, 0.8351, 0.5911], ["C", 0.4962, 0.333, 0.5913], ["C", 0.6653, 0.6675, 0.5916], ["C", 0.8338, 0.0039, 0.5924], ["C", 0.6637, 0.1652, 0.5913], ["C", 0.8281, 0.4954, 0.5907], ["C", 0.9974, 0.8323, 0.5898], ["C", 0.9972, 0.3334, 0.5894], ["Si", 0.1663, 0.6667, 0.5481], ["Si", 0.3324, 0.9996, 0.5492], ["Si", 0.1665, 0.1671, 0.5493], ["Si", 0.3335, 0.5001, 0.5485], ["Si", 0.5008, 0.8341, 0.5491], ["Si", 0.4992, 0.3331, 0.5492], ["Si", 0.6663, 0.667, 0.5493], ["Si", 0.8333, 0.001, 0.5498], ["Si", 0.6663, 0.1663, 0.5493], ["Si", 0.8318, 0.4985, 0.5488], ["Si", 0.9995, 0.8333, 0.5486], ["Si", 0.9992, 0.3328, 0.5484], ["C", 0.1667, 0.5, 0.5349], ["C", 0.3333, 0.8333, 0.5349], ["C", 0.1667, 1.0, 0.5349], ["C", 0.3333, 0.3333, 0.5349], ["C", 0.5, 0.6667, 0.5349], ["C", 0.5, 0.1667, 0.5349], ["C", 0.6667, 0.5, 0.5349], ["C", 0.8333, 0.8333, 0.5349], ["C", 0.6667, 1.0, 0.5349], ["C", 0.8333, 0.3333, 0.5349], ["C", 0.0, 0.6667, 0.5349], ["C", 0.0, 0.1667, 0.5349], ["Si", 0.1667, 0.5, 0.4932], ["Si", 0.3333, 0.8333, 0.4932], ["Si", 0.1667, 1.0, 0.4932], ["Si", 0.3333, 0.3333, 0.4932], ["Si", 0.5, 0.6667, 0.4932], ["Si", 0.5, 0.1667, 0.4932], ["Si", 0.6667, 0.5, 0.4932], ["Si", 0.8333, 0.8333, 0.4932], ["Si", 0.6667, 1.0, 0.4932], ["Si", 0.8333, 0.3333, 0.4932], ["Si", 0.0, 0.6667, 0.4932], ["Si", 0.0, 0.1667, 0.4932], ["C", 0.1667, 0.6667, 0.4793], ["C", 0.3333, 0.0, 0.4793], ["C", 0.1667, 0.1667, 0.4793], ["C", 0.3333, 0.5, 0.4793], ["C", 0.5, 0.8333, 0.4793], ["C", 0.5, 0.3333, 0.4793], ["C", 0.6667, 0.6667, 0.4793], ["C", 0.8333, 0.0, 0.4793], ["C", 0.6667, 0.1667, 0.4793], ["C", 0.8333, 0.5, 0.4793], ["C", 0.0, 0.8333, 0.4793], ["C", 0.0, 0.3333, 0.4793], ["Si", 0.1667, 0.6667, 0.4377], ["Si", 0.3333, 0.0, 0.4377], ["Si", 0.1667, 0.1667, 0.4377], ["Si", 0.3333, 0.5, 0.4377], ["Si", 0.5, 0.8333, 0.4377], ["Si", 0.5, 0.3333, 0.4377], ["Si", 0.6667, 0.6667, 0.4377], ["Si", 0.8333, 0.0, 0.4377], ["Si", 0.6667, 0.1667, 0.4377], ["Si", 0.8333, 0.5, 0.4377], ["Si", 0.0, 0.8333, 0.4377], ["Si", 0.0, 0.3333, 0.4377], ["C", 1.0, 0.5, 0.4239], ["C", 0.1667, 0.8333, 0.4239], ["C", 0.0, 0.0, 0.4239], ["C", 0.1667, 0.3333, 0.4239], ["C", 0.3333, 0.6667, 0.4239], ["C", 0.3333, 0.1667, 0.4239], ["C", 0.5, 0.5, 0.4239], ["C", 0.6667, 0.8333, 0.4239], ["C", 0.5, 1.0, 0.4239], ["C", 0.6667, 0.3333, 0.4239], ["C", 0.8333, 0.6667, 0.4239], ["C", 0.8333, 0.1667, 0.4239], ["Si", 1.0, 0.5, 0.3822], ["Si", 0.1667, 0.8333, 0.3822], ["Si", 0.0, 0.0, 0.3822], ["Si", 0.1667, 0.3333, 0.3822], ["Si", 0.3333, 0.6667, 0.3822], ["Si", 0.3333, 0.1667, 0.3822], ["Si", 0.5, 0.5, 0.3822], ["Si", 0.6667, 0.8333, 0.3822], ["Si", 0.5, 1.0, 0.3822], ["Si", 0.6667, 0.3333, 0.3822], ["Si", 0.8333, 0.6667, 0.3822], ["Si", 0.8333, 0.1667, 0.3822], ["C", 0.1667, 0.6667, 0.3683], ["C", 0.3333, 0.0, 0.3683], ["C", 0.1667, 0.1667, 0.3683], ["C", 0.3333, 0.5, 0.3683], ["C", 0.5, 0.8333, 0.3683], ["C", 0.5, 0.3333, 0.3683], ["C", 0.6667, 0.6667, 0.3683], ["C", 0.8333, 0.0, 0.3683], ["C", 0.6667, 0.1667, 0.3683], ["C", 0.8333, 0.5, 0.3683], ["C", 0.0, 0.8333, 0.3683], ["C", 0.0, 0.3333, 0.3683], ["H", 0.1667, 0.6667, 0.3447], ["H", 0.3333, 0.0, 0.3447], ["H", 0.1667, 0.1667, 0.3447], ["H", 0.3333, 0.5, 0.3447], ["H", 0.5, 0.8333, 0.3447], ["H", 0.5, 0.3333, 0.3447], ["H", 0.6667, 0.6667, 0.3447], ["H", 0.8333, 0.0, 0.3447], ["H", 0.6667, 0.1667, 0.3447], ["H", 0.8333, 0.5, 0.3447], ["H", 0.0, 0.8333, 0.3447], ["H", 0.0, 0.3333, 0.3447], ["Si", 0.0012, 0.5032, 0.9981], ["Si", 0.1621, 0.8296, 0.9973], ["Si", 0.0085, 0.0084, 0.9979], ["Si", 0.1703, 0.3375, 0.9992], ["Si", 0.3307, 0.6624, 0.9988], ["Si", 0.3402, 0.1698, 0.002], ["Si", 0.5058, 0.498, 0.9991], ["Si", 0.6727, 0.8312, 0.9991], ["Si", 0.4999, 0.995, 0.0016], ["Si", 0.6672, 0.3297, 0.0019], ["Si", 0.8316, 0.6617, 0.0017], ["Si", 0.8317, 0.1667, 0.9997], ["C", 0.1673, 0.6671, 0.013], ["C", 0.3314, 0.9966, 0.0128], ["C", 0.171, 0.1702, 0.0137], ["C", 0.3374, 0.5, 0.0127], ["C", 0.5016, 0.8281, 0.0131], ["C", 0.504, 0.3347, 0.0153], ["C", 0.6674, 0.665, 0.0141], ["C", 0.838, 0.0017, 0.0122], ["C", 0.6666, 0.1635, 0.0152], ["C", 0.8353, 0.4974, 0.0144], ["C", 0.9997, 0.8356, 0.0123], ["C", 0.0015, 0.335, 0.012], ["Si", 0.1667, 0.6669, 0.0548], ["Si", 0.3322, 0.9985, 0.0551], ["Si", 0.1669, 0.1673, 0.0554], ["Si", 0.3343, 0.5, 0.0549], ["Si", 0.5001, 0.8316, 0.0551], ["Si", 0.5008, 0.3341, 0.0561], ["Si", 0.6662, 0.6662, 0.0556], ["Si", 0.8344, 0.0001, 0.0548], ["Si", 0.6668, 0.1661, 0.0561], ["Si", 0.8341, 0.4993, 0.0557], ["Si", 0.0002, 0.8344, 0.0548], ["Si", 0.0003, 0.3341, 0.0547], ["C", 0.1667, 0.5, 0.0693], ["C", 0.3333, 0.8333, 0.0693], ["C", 0.1667, 1.0, 0.0693], ["C", 0.3333, 0.3333, 0.0693], ["C", 0.5, 0.6667, 0.0693], ["C", 0.5, 0.1667, 0.0693], ["C", 0.6667, 0.5, 0.0693], ["C", 0.8333, 0.8333, 0.0693], ["C", 0.6667, 1.0, 0.0693], ["C", 0.8333, 0.3333, 0.0693], ["C", 0.0, 0.6667, 0.0693], ["C", 0.0, 0.1667, 0.0693], ["Si", 0.1667, 0.5, 0.111], ["Si", 0.3333, 0.8333, 0.111], ["Si", 0.1667, 1.0, 0.111], ["Si", 0.3333, 0.3333, 0.111], ["Si", 0.5, 0.6667, 0.111], ["Si", 0.5, 0.1667, 0.111], ["Si", 0.6667, 0.5, 0.111], ["Si", 0.8333, 0.8333, 0.111], ["Si", 0.6667, 1.0, 0.111], ["Si", 0.8333, 0.3333, 0.111], ["Si", 0.0, 0.6667, 0.111], ["Si", 0.0, 0.1667, 0.111], ["C", 0.1667, 0.6667, 0.1249], ["C", 0.3333, 0.0, 0.1249], ["C", 0.1667, 0.1667, 0.1249], ["C", 0.3333, 0.5, 0.1249], ["C", 0.5, 0.8333, 0.1249], ["C", 0.5, 0.3333, 0.1249], ["C", 0.6667, 0.6667, 0.1249], ["C", 0.8333, 0.0, 0.1249], ["C", 0.6667, 0.1667, 0.1249], ["C", 0.8333, 0.5, 0.1249], ["C", 0.0, 0.8333, 0.1249], ["C", 0.0, 0.3333, 0.1249], ["Si", 0.1667, 0.6667, 0.1666], ["Si", 0.3333, 0.0, 0.1666], ["Si", 0.1667, 0.1667, 0.1666], ["Si", 0.3333, 0.5, 0.1666], ["Si", 0.5, 0.8333, 0.1666], ["Si", 0.5, 0.3333, 0.1666], ["Si", 0.6667, 0.6667, 0.1666], ["Si", 0.8333, 0.0, 0.1666], ["Si", 0.6667, 0.1667, 0.1666], ["Si", 0.8333, 0.5, 0.1666], ["Si", 0.0, 0.8333, 0.1666], ["Si", 0.0, 0.3333, 0.1666], ["C", 1.0, 0.5, 0.1803], ["C", 0.1667, 0.8333, 0.1803], ["C", 0.0, 0.0, 0.1803], ["C", 0.1667, 0.3333, 0.1803], ["C", 0.3333, 0.6667, 0.1803], ["C", 0.3333, 0.1667, 0.1803], ["C", 0.5, 0.5, 0.1803], ["C", 0.6667, 0.8333, 0.1803], ["C", 0.5, 1.0, 0.1803], ["C", 0.6667, 0.3333, 0.1803], ["C", 0.8333, 0.6667, 0.1803], ["C", 0.8333, 0.1667, 0.1803], ["Si", 1.0, 0.5, 0.2221], ["Si", 0.1667, 0.8333, 0.2221], ["Si", 0.0, 0.0, 0.2221], ["Si", 0.1667, 0.3333, 0.2221], ["Si", 0.3333, 0.6667, 0.2221], ["Si", 0.3333, 0.1667, 0.2221], ["Si", 0.5, 0.5, 0.2221], ["Si", 0.6667, 0.8333, 0.2221], ["Si", 0.5, 1.0, 0.2221], ["Si", 0.6667, 0.3333, 0.2221], ["Si", 0.8333, 0.6667, 0.2221], ["Si", 0.8333, 0.1667, 0.2221], ["C", 0.1667, 0.6667, 0.236], ["C", 0.3333, 0.0, 0.236], ["C", 0.1667, 0.1667, 0.236], ["C", 0.3333, 0.5, 0.236], ["C", 0.5, 0.8333, 0.236], ["C", 0.5, 0.3333, 0.236], ["C", 0.6667, 0.6667, 0.236], ["C", 0.8333, 0.0, 0.236], ["C", 0.6667, 0.1667, 0.236], ["C", 0.8333, 0.5, 0.236], ["C", 0.0, 0.8333, 0.236], ["C", 0.0, 0.3333, 0.236], ["H", 0.1667, 0.6667, 0.2596], ["H", 0.3333, 0.0, 0.2596], ["H", 0.1667, 0.1667, 0.2596], ["H", 0.3333, 0.5, 0.2596], ["H", 0.5, 0.8333, 0.2596], ["H", 0.5, 0.3333, 0.2596], ["H", 0.6667, 0.6667, 0.2596], ["H", 0.8333, 0.0, 0.2596], ["H", 0.6667, 0.1667, 0.2596], ["H", 0.8333, 0.5, 0.2596], ["H", 0.0, 0.8333, 0.2596], ["H", 0.0, 0.3333, 0.2596], ["Y", 0.6713, 0.8007, 0.7486], ["O", 0.6387, 0.3123, 0.6423], ["O", 0.8845, 0.7819, 0.924], ["Al", 0.2881, 0.205, 0.7816], ["O", 0.5691, 0.0043, 0.8631], ["Y", 0.7525, 0.9641, 0.831], ["O", 0.9586, 0.9686, 0.8207], ["O", 0.066, 0.867, 0.8666], ["Al", 0.9348, 0.3114, 0.8775], ["O", 0.3217, 0.3674, 0.7974], ["O", 0.661, 0.0361, 0.9172], ["O", 0.7587, 0.6393, 0.8716], ["Al", 0.3637, 0.2703, 0.8787], ["O", 0.3448, 0.7233, 0.8985], ["Al", 0.1729, 0.5297, 0.6581], ["O", 0.0027, 0.5211, 0.9616], ["Al", 0.8183, 0.3331, 0.8256], ["O", 0.5937, 0.689, 0.9127], ["Al", 0.5916, 0.1419, 0.8896], ["O", 0.8461, 0.4838, 0.6834], ["Y", 0.926, 0.6567, 0.7271], ["O", 0.9736, 0.5977, 0.9069], ["O", 0.6791, 0.9122, 0.7881], ["O", 0.6728, 0.8396, 0.6425], ["O", 0.1405, 0.805, 0.6399], ["O", 0.3196, 0.651, 0.9625], ["O", 0.8749, 0.7972, 0.7522], ["Al", 0.1325, 0.5075, 0.7149], ["O", 0.864, 0.4795, 0.8498], ["O", 0.4877, 0.4988, 0.6416], ["O", 0.2771, 0.0684, 0.8041], ["O", 0.1281, 0.631, 0.6857], ["O", 0.7019, 0.4776, 0.7419], ["Y", 0.8657, 0.0387, 0.9267], ["Al", 0.8996, 0.8029, 0.8861], ["Al", 0.0695, 0.5604, 0.7833], ["O", 0.0603, 0.7006, 0.8021], ["O", 0.3253, 0.6667, 0.6386], ["O", 0.5297, 0.4929, 0.9627], ["Al", 0.2125, 0.2065, 0.9476], ["O", 0.523, 0.8516, 0.7116], ["Y", 0.1876, 0.9693, 0.6755], ["O", 0.4307, 0.2495, 0.7542], ["O", 0.9918, 0.3398, 0.698], ["O", 0.2786, 0.5153, 0.6882], ["Al", 0.8519, 0.3153, 0.6731], ["Al", 0.7918, 0.4876, 0.8881], ["O", 0.3308, 0.272, 0.9169], ["Al", 0.6404, 0.036, 0.7147], ["Y", 0.4892, 0.7139, 0.6755], ["Y", 0.8566, 0.9121, 0.6768], ["O", 0.7683, 0.303, 0.8903], ["O", 0.683, 0.1732, 0.6879], ["Al", 0.5197, 0.4336, 0.7373], ["Al", 0.4423, 0.8108, 0.8658], ["O", 0.8404, 0.6528, 0.6396], ["O", 0.8781, 0.2197, 0.8428], ["Al", 0.3888, 0.0754, 0.733], ["Y", 0.1411, 0.5049, 0.9259], ["O", 0.408, 0.0971, 0.6938], ["Al", 0.5357, 0.1468, 0.6644], ["Y", 0.6878, 0.2965, 0.7665], ["O", 0.134, 0.8135, 0.9616], ["Y", 0.0281, 0.1829, 0.7304], ["Y", 0.2857, 0.3156, 0.6719], ["Al", 0.9754, 0.6836, 0.9422], ["O", 0.4819, 0.5618, 0.7544], ["O", 0.0644, 0.5753, 0.7445], ["Y", 0.0892, 0.6786, 0.8511], ["O", 0.217, 0.5414, 0.7972], ["O", 0.8999, 0.9701, 0.8794], ["O", 0.9014, 0.396, 0.7904], ["O", 0.6508, 0.3062, 0.9661], ["O", 0.0387, 0.0512, 0.9609], ["O", 0.9965, 0.2643, 0.91], ["Al", 0.3063, 0.4849, 0.7715], ["O", 0.214, 0.9392, 0.7399], ["O", 0.1859, 0.4129, 0.7418], ["O", 0.5632, 0.0947, 0.7428], ["O", 0.8193, 0.6365, 0.966], ["O", 0.3185, 0.8117, 0.841], ["O", 0.4635, 0.1859, 0.8682], ["O", 0.3282, 0.163, 0.6421], ["O", 0.0094, 0.9905, 0.6407], ["O", 0.6391, 0.2273, 0.8117], ["O", 0.4895, 0.0001, 0.6413], ["O", 0.6842, 0.8204, 0.9627], ["Y", 0.0592, 0.9027, 0.7828], ["O", 0.473, 0.3959, 0.7004], ["Al", 0.6886, 0.639, 0.9388], ["Al", 0.992, 0.648, 0.662], ["O", 0.8106, 0.1619, 0.9637], ["O", 0.5618, 0.7494, 0.8539], ["O", 0.8447, 0.2033, 0.642], ["O", 0.433, 0.4533, 0.8665], ["O", 0.0084, 0.5055, 0.6389], ["Al", 0.645, 0.1471, 0.9471], ["Al", 0.5831, 0.6238, 0.8763], ["Al", 0.5175, 0.3224, 0.9397], ["O", 0.9765, 0.7832, 0.6868], ["O", 0.6593, 0.4717, 0.9171], ["O", 0.5089, 0.9901, 0.9658], ["O", 0.1174, 0.1262, 0.766], ["O", 0.1791, 0.3415, 0.9623], ["O", 0.1965, 0.1989, 0.8586], ["Al", 0.0536, 0.0209, 0.8536], ["O", 0.8004, 0.0217, 0.7195], ["O", 0.5261, 0.1725, 0.9228], ["Y", 0.6628, 0.5139, 0.6719], ["O", 0.1096, 0.1155, 0.6938], ["Y", 0.4955, 0.8095, 0.9348], ["Y", 0.244, 0.4184, 0.8391], ["Y", 0.4329, 0.0495, 0.8296], ["O", 0.1644, 0.3676, 0.6393], ["O", 0.6794, 0.7058, 0.6955], ["O", 0.1086, 0.4707, 0.8692], ["O", 0.3514, 0.1942, 0.9661]]}, "definitions": "The barrier for holes is the channel's valence edge less the insulator's, and that for electrons is the insulator's conduction edge less the channel's. By our own rule, the glass's valence edge passes over one filled level for every 20 anions, which in oxides usually puts it 0.2 to 0.7 eV under the highest, and with nitrogen can put it further. Its conduction edge passes over up to as many empty levels that are spread over fewer than ten atoms.", "run_times": ["r²SCAN and HSE06 on the channel's crystal (8 atoms): 8 s on 16 vCPUs (Intel Xeon).", "melt, quench and vibrations of the glass with PET-MAD, 6 runs (110 atoms): 780 to 2,327 s each on 4 vCPUs (AMD EPYC, Intel Xeon).", "r²SCAN relaxation of the glass in the DFT code, 6 runs (110 atoms): 88 to 298 s each on 16 vCPUs (AMD EPYC, Intel Xeon).", "levels of the glass in the DFT code, once with HSE06 and twice with dielectric-dependent PBE0, 6 runs (110 atoms): 151 to 569 s each on 16 vCPUs (AMD EPYC).", "melt and quench of the insulator on the channel with PET-MAD, 10 runs (285 atoms): 1,357 to 2,063 s each on 16 vCPUs (AMD EPYC, Intel Xeon).", "r²SCAN relaxation of the stack in the DFT code, 10 runs (381 atoms): 159 to 447 s each on 16 vCPUs (AMD EPYC, Intel Xeon)."]}